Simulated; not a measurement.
{"formula": "Ta2Co3Ge", "space_group": "P6_3/mmc", "property": "plasma frequency and Fermi velocity", "method": {"name": "r²SCAN", "program": "The DFT code and BoltzTraP2 26.3.1", "known_error": "In our tests on 28 metals, its plasma frequencies missed the measured ones by 13% in the median and were mostly too high, most of all in the magnets Fe and FeSn, at 1.7 and 2.6 times the measured."}, "notes": ["BoltzTraP2 interpolated the bands from 2016 irreducible k-points. The sums over the Fermi surface are at 300 K, without spin–orbit coupling, averaged over magnetic domains. The plasma frequency is Drude's, unscreened. All electrons are taken to have one mean free path λ, which isn't calculated. Correlations that make electrons heavier are left out.", "These are the figures of the magnetic order that is given, and can change much with that order.", "The remaining notes are on the crystal's structure and ground state.", "r²SCAN puts the magnetic metals Cr, Fe and Co too low in energy beside many of their compounds, so one that has been made can seem unstable, most of all where that element is among its competing phases.", "r²SCAN can give a metal moments that are too large, or that the real one lacks, and can choose the wrong order."], "structure": {"cell": {"a": 4.85, "c": 7.624}, "sites": [["Ta", "4f", "1/3", "2/3", 0.0603], ["Co", "6h", 0.8287, 0.6574, 0.25], ["Ge", "2a", 0, 0, 0]], "relaxed_in": "r²SCAN", "starting_structure": "a calculated one from the Materials Project"}, "values": {"plasma_frequency_eV": 2.13, "rms_fermi_velocity_1e5_m_per_s": 1.56, "resistivity_times_mean_free_path_1e-16_ohm_m2": 18.8, "lowest_plasma_frequency_eV": 1.99, "highest_plasma_frequency_eV": 2.2, "resistivity_times_mean_free_path_along_best_axis_1e-16_ohm_m2": 18.1, "resistivity_times_mean_free_path_along_worst_axis_1e-16_ohm_m2": 20.4}, "ground_state": {"method": "r²SCAN", "program": "dft", "energy_above_hull_meV_per_atom": 77, "magnetic_order": "antiferromagnetic"}, "notes_on_the_results": {"notes": ["The plasma frequency is 2.20 eV in the ab plane and 1.99 along c, with a root mean square of 2.13. On their own k-mesh, these sums have 0.92 states per eV and atom at the Fermi level.", "The resistivity times λ is 18.1 × 10⁻¹⁶ Ω m² in the ab plane and 20.4 along c, with a harmonic mean of 18.8."]}, "run_times": {"this_property": ["r²SCAN single point with band energies, 23 runs (24 atoms, 350 k-points, spin-polarised): from 78 s (bands at 52 k-points) to 2.8 min (bands at 252 k-points) on 16 vCPUs (AMD EPYC), summing to 50 min.", "BoltzTraP2, band interpolation and Boltzmann transport, 5 runs (24 atoms): from 6 s (30 bands, 52 irreducible k-points) to 45 s (32 bands, 2,016 irreducible k-points) on 4 vCPUs (AMD EPYC), summing to 78 s.", "Together these used 13 vCPU-hours."]}}